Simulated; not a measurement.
{"formula": "Ba2Cu2CrF12", "space_group": "P-1", "property": "electronic permittivity and Born charges", "method": {"name": "HSE06 perturbation theory, with the ions held, on the structure from r²SCAN+U (U = 1 eV on Cr), in its magnetic order", "program": "dft", "known_error": "In our tests of HSE06 on 15 magnetic insulators, beside four in which it gave no value or didn't finish, the electronic permittivity was typically 6% from the measured one, and no crystal's mean error was much over 10%, except in two compounds of Eu, whose values were 20 and 51% too high."}, "notes": ["The indices and the reflectance, at normal incidence, hold well below the gap and above the vibrations, and the polarisability is by Clausius and Mossotti's relation. A single permittivity is a mean over directions, and the single index and the reflectance follow from the mean electronic permittivity. The principal indices are listed lowest first, and the birefringence is their spread.", "Tensors have x along a and y in the plane of a and b, and a Born tensor is that of the atom at its site's listed position, with a row for each direction of the field. An element's sites are numbered in the structure's order.", "The structure's stability wasn't tested in HSE06.", "The remaining notes are on the crystal's structure and ground state.", "r²SCAN+U can choose the wrong magnetic order, or give one to a crystal that really has none."], "caution": "Some of these results are doubtful; see the notes after them.", "values": {"electronic_permittivity": 7.01, "refractive_index": 2.65, "principal_refractive_indices": [1.63, 1.92, 3.831], "birefringence": 2.201, "reflectance_below_the_gap": 0.204, "electronic_polarisability_Å3_per_formula_unit": 35.6, "electronic_permittivity_tensor": [[3.69, -0.33, 0.27], [-0.33, 7.62, -5.91], [0.27, -5.91, 9.7]], "born_charges_e": [{"site": "Ba", "mean": 2.81, "tensor": [[2.77, -0.02, -0.04], [-0.4, 3.2, 0.31], [0.53, -0.31, 2.46]]}, {"site": "Cu", "mean": 0.85, "tensor": [[2.38, 0.33, -0.43], [0.36, 0.67, 2.59], [-0.29, 1.91, -0.49]]}, {"site": "Cr", "mean": 4.22, "tensor": [[2.69, 0.29, 1.18], [1.73, 1.56, -4.88], [-1.78, 2.09, 8.43]]}, {"site": "F1", "mean": -1.33, "tensor": [[-0.84, -0.17, -0.2], [-0.21, -1.71, 0.54], [-0.13, -0.06, -1.43]]}, {"site": "F2", "mean": -2.64, "tensor": [[-1.84, 0.36, -0.92], [3.81, -2.43, 2.2], [-4.56, 1.99, -3.64]]}, {"site": "F3", "mean": 3.22, "tensor": [[-1.09, -0.8, 0.91], [-1.36, 4.85, -5.91], [1.64, -6.47, 5.91]]}, {"site": "F4", "mean": -0.95, "tensor": [[-0.92, 0.25, 0.23], [-0.13, -2.84, -2.01], [0.09, 1.63, 0.92]]}, {"site": "F5", "mean": -2.95, "tensor": [[-0.89, 0.4, 0.05], [-3.2, -3.14, 3.47], [4.17, 2.66, -4.81]]}, {"site": "F6", "mean": -1.14, "tensor": [[-0.91, -0.49, -0.19], [0.28, 0.63, 1.24], [-0.57, -2.38, -3.13]]}]}, "structure": {"cell": {"a": 5.265, "b": 6.891, "c": 7.348, "alpha": 64.54, "beta": 70.34, "gamma": 73.69}, "sites": [["Ba", "2i", 0.2065, 0.2952, 0.2677], ["Cu", "2i", 0.4455, 0.7242, 0.3312], ["Cr", "1a", 0, 0, 0], ["F", "2i", 0.04, 0.7177, 0.0052], ["F", "2i", 0.0936, 0.8909, 0.2602], ["F", "2i", 0.2524, 0.4677, 0.5422], ["F", "2i", 0.3284, 0.8466, 0.5342], ["F", "2i", 0.3723, 0.0158, 0.8531], ["F", "2i", 0.4717, 0.4032, 0.8623]], "relaxed_in": "r²SCAN+U (U = 1 eV on Cr)", "starting_structure": "a guess, made by putting other elements into another crystal's structure, and relaxing or resizing it with learned potentials"}, "ground_state": {"method": "r²SCAN+U", "program": "dft", "energy_above_hull_meV_per_atom": 0, "magnetic_order": "antiferromagnetic"}, "notes_on_the_results": {"notes": ["For one entry of the Born tensor of the site F3, PBEsol+U, on its own structure, gives −1.13 e and HSE06 gives 5.91 e. So large a difference is rare in our runs, and either calculation's Born charges may be far off, as may any figure that rests on them.", "Where the gap without exact exchange is narrow or closed, as it is here, HSE06's electronic permittivity can be far off.", "In HSE06, a Born charge on F is over +5 e in one direction, as in very few of our runs. So the electrons may be near an instability, and these values far off.", "The remaining notes are on the crystal's structure and ground state.", "The crystal has moments on Cu, which has no U, and in our tests on such compounds so narrow a gap in r²SCAN+U was typically a seventh of HSE06's."]}, "run_times": {"this_property": ["HSE06 single point (34 atoms, 20 k-points, spin-polarised): 25 min on 16 vCPUs (Intel Xeon).", "HSE06 DFPT permittivity and Born charges with their ground state (34 atoms, 20 k-points, further k-points of its own for the field's response, spin-polarised): 53 min on 32 vCPUs (Intel Xeon).", "Together these used 35 vCPU-hours."]}}